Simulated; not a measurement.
{"formula": "BaSn2", "space_group": "P-3m1", "property": "Mössbauer parameters", "of": {"nucleus": "119Sn"}, "method": {"name": "r²SCAN", "program": "dft", "known_error": "These runs use's own PAW data, which differ from the ground state's."}, "notes": ["The parameters are for atoms at rest. Velocities are for the γ ray of 23.87 keV. The splitting has the sign of eQVzz, for the excited level's tabulated quadrupole moment Q of −132 mb (Stone, IAEA, INDC(NDS)-0833, 2021).", "The isomer shift is against CaSnO₃ or SnO₂, from the density at the nucleus by a straight line that is fitted to the measured shifts of 27 sites. How well it ranks similar crystals hasn't been tested.", "Spin–orbit coupling is left out, which can move the gradients at and beside Sn. In our tests it moved some heavy elements' by next to nothing, and Bi's in Bi₂Se₃ by over half."], "caution": "The crystal's structure or ground state is in some doubt; see the notes after the results.", "values": {"sites": {"Sn": {"isomer_shift_mm_per_s": 2.18, "quadrupole_splitting_mm_per_s": 0.75, "Vzz_1e21_V_per_m2": -9.06, "asymmetry": 0, "Vzz_axis": "along c"}}}, "structure": {"cell": {"a": 4.705, "c": 5.623}, "sites": [["Ba", "1a", 0, 0, 0], ["Sn", "2d", "1/3", "2/3", 0.3972]], "relaxed_in": "r²SCAN", "starting_structure": "a measured one from the Crystallography Open Database"}, "ground_state": {"method": "r²SCAN", "program": "dft", "energy_above_hull_meV_per_atom": 0, "magnetic_order": "none"}, "notes_on_the_results": {"notes": ["By Löwdin's projections in the DFT code, Sn's valence shell holds 1.41 s and 2.75 p electrons, of which the p orbital along the axis of Vzz holds 1.02 electrons, and the two across it 0.87 each on average. These counts move charge from anions to cations, so they compare only between sites with like neighbours, and to about 0.03 electron. In our tests an imbalance of under 0.2 electron followed the gradient poorly. In a few test crystals an s electron was worth about +3.6 mm/s of shift, and a p electron −0.4.", "The remaining notes are on the crystal's structure and ground state.", "The ground state's bands, in r²SCAN, touch or overlap only slightly, and that functional can close a real gap."]}, "run_times": {"this_property": ["r²SCAN single point with electric field gradients (3 atoms, 9,216 k-points): 29 s on 4 vCPUs (Intel Xeon).", "r²SCAN single point with electric field gradients on a coarser k-mesh as a check (3 atoms, 3,888 k-points): 36 s on 4 vCPUs (Intel Xeon).", "r²SCAN single point (3 atoms, 448 k-points): 6 s on 4 vCPUs (Intel Xeon).", "Together these used 4.7 vCPU-minutes."]}}